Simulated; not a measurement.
{"material": "amorphous Ta₂O₅", "defect": "Se in place of Ta", "method": "These results are calculated by density functional theory, in the hybrid HSE06 unless a key names another functional. The film is modelled by 6 periodic cells, with no surface, which were chosen from 8 for a low energy and a wide gap. First the learned potential PET-MAD-S 1.6 quenched them from the melt at about 70 K/ps, with springs to keep hot anions from pairing. r²SCAN then aged each by keeping whichever of over 100 local disturbances lowered it, and r²SCAN+rVV10 relaxed it to zero stress. Plain r²SCAN then relaxed its atoms once more. Each site is a random Ta atom of a cell. The film only relaxes about the defect, and isn't melted or annealed with it, so an impurity that was there during growth may be bonded otherwise. Our plane-wave PAW DFT code relaxed each charge at fixed volume and spin, first in r²SCAN (500 eV) from distorted starts and from the neighbouring charges' structures, and then in HSE06 (450 eV) from the best of those, at Γ. Spin–orbit coupling and zero-point motion are left out. Charged cells have Kumagai and Oba's correction, and vertical levels that of Gake et al., both in our own code, with the film's dielectric constants from perturbation theory in r²SCAN, at Γ in one to three of its cells.", "known_error": "In our tests, mostly on vacancies, H and main-group guests in oxides and nitrides, a site's thermodynamic level in HSE06 moved by 0.05 eV in VASP at the same structures (root mean square), by 0.2 in a cell four times as large, and by 0.2 with 60% more starts, which moved a mean of six sites by 0.1. Most hardly moved, and a few by 1 eV or more. Those starts moved HSE06's vertical levels by 0.4 eV, and formation energies in both HSE06 and r²SCAN by 0.2, apart from two sites in Si₃N₄. Where we compared them, HSE06's gaps of such cells lay from about 1.5 eV under measured ones (SiO₂ and AlN) to about 1 over (Nb₂O₅), so whether a level near an edge is in a real film's gap isn't settled.", "check_against_measurements": "In HSE06, eleven vertical levels in amorphous oxides were 0.9 eV from measured absorption, photoemission and detrapping energies (root mean square), which misses our bar of 0.6, though an absorption also has the attraction that these leave out. The error in a change was 1.2 eV, against 2.1 for predicting none. HSE06's thermodynamic levels in two silicate glasses failed against redox potentials in melts: under 80% of pairs were in order, and changes were worse than predicting none. A melt compensates each charge and these cells don't, and the errors follow the defect's charge, by about 1 eV for each unit.", "definitions": "A level is the Fermi level at which two relaxed charges are equal in energy, whatever barrier lies between them. A vertical level keeps the atoms of its first charge, and has no attraction between electron and hole. Each method's edges are its own highest filled and lowest empty levels of the same cell with nothing added. They can be tail states, and they and the film's own traps can lie on the miscoordinated atoms that a fast quench leaves. U is the level at which a charge gains an electron less that at which it loses one. It is given only at sites where every carrier is on or beside the defect, and the spin on the Se changes in both steps with no bond between anions made or broken, so its mean needn't be the difference of the mean levels. A carrier counts as spread if under about half of it lies in a sphere of 15 atoms' volume. So small a cell can't hold a shallow, hydrogen-like state. A state with no unpaired electron is spin-restricted. Each method has its own state of each charge, which is the lowest that it found, except that one with a spread carrier has to be 0.7 eV lower to count, and one with a carrier trapped elsewhere 0.5 eV. Charges that weren't tried can be lower, as the film itself can trap further carriers. A bond is any contact within 0.45 Å of the covalent radii's sum that no third atom bridges at over 80°. Formation energies have the Fermi level at the method's own valence edge, and exchange atoms with trigonal Se and bcc Ta. They leave out what the glass itself gained, where undoing the defect shows a gain. If the Se held all the change, its formal valence would be the charge plus 5. An atom's spin or share is that in its Voronoi cell.", "charges_tried": ["+1", "0", "−1"], "site": "2 of 6", "place_angstrom": [7.32, 11.47, 8.37], "bonds_of_the_Ta_that_was_there_in_r2scan": "O at 1.83, O at 1.90, O at 1.95, O at 2.04, O at 2.08, O at 2.20 Å", "the_host_cells_atoms_by_number_of_bonds_in_r2scan": {"O": {"2": 39, "3": 36}, "Ta": {"5": 3, "6": 19, "7": 7, "8": 1}}, "structure_before_relaxing_made_from_the_r2scan_host": {"lattice_angstrom": [[10.972, 0.326, 0.178], [0.326, 10.692, 0.306], [0.178, 0.302, 11.403]], "positions_angstrom": {"O1": [9.12, 1.11, 5.41], "O2": [6.64, 9.66, 9.04], "O3": [6.94, 6.23, 7.43], "O4": [2.41, 11.3, 6.2], "O5": [-0.69, 6.85, 5.86], "O6": [0.71, 10.57, 8.87], "O7": [4.7, 2.61, 10.35], "O8": [5.0, 7.22, 8.99], "O9": [5.05, 10.96, 4.93], "O10": [4.13, 5.21, 5.41], "O11": [1.78, 2.2, 9.85], "O12": [7.24, 2.14, 0.61], "O13": [6.12, 8.64, 3.87], "O14": [2.3, 6.56, 7.61], "O15": [3.1, 6.68, 10.69], "O16": [1.21, -0.17, 0.06], "O17": [9.2, 5.9, 4.28], "O18": [11.85, 8.94, 10.78], "O19": [10.72, 2.73, 11.84], "O20": [6.11, 3.66, 3.48], "O21": [3.36, 7.73, 4.37], "O22": [10.75, 1.38, 3.61], "O23": [0.74, 7.41, 3.54], "O24": [1.09, 4.45, 0.43], "O25": [10.9, 8.22, 8.24], "O26": [6.83, 5.93, 4.72], "O27": [7.34, 10.65, 6.46], "O28": [9.76, 2.86, 9.66], "O29": [2.49, 4.42, 9.53], "O30": [5.36, 8.13, 11.57], "O31": [5.08, 6.54, 2.51], "O32": [4.83, 9.87, 7.11], "O33": [9.37, 0.71, 1.64], "O34": [8.5, 4.32, 6.14], "O35": [7.92, 8.31, 6.05], "O36": [9.06, 9.84, 4.25], "O37": [0.17, 4.16, 8.31], "O38": [1.68, 2.04, 1.8], "O39": [10.62, 2.53, 6.91], "O40": [9.73, 5.13, 11.0], "O41": [7.64, 4.14, 8.94], "O42": [5.32, 7.67, 6.09], "O43": [-1.21, 10.54, 10.7], "O44": [2.3, 7.06, 1.43], "O45": [9.37, 5.84, 7.84], "O46": [1.03, 5.11, 5.94], "O47": [9.27, 8.24, 10.52], "O48": [0.05, 4.51, 2.79], "O49": [8.17, 2.11, 7.61], "O50": [3.13, 0.96, 8.37], "O51": [4.05, 9.06, 2.14], "O52": [7.53, 6.54, 10.31], "O53": [1.52, 9.93, 2.88], "O54": [2.13, 5.14, 3.78], "O55": [3.35, 3.11, 3.4], "O56": [2.87, 3.1, 7.06], "O57": [10.34, 6.9, 1.13], "O58": [4.72, 1.64, 1.7], "O59": [1.23, 2.74, 4.7], "O60": [5.44, 5.37, 10.97], "O61": [3.26, 9.29, 9.56], "O62": [6.61, 10.23, 1.36], "O63": [3.38, 4.55, 1.39], "O64": [5.05, 10.72, 10.9], "O65": [4.38, 2.5, 5.35], "O66": [4.72, 4.62, 8.47], "O67": [7.19, 1.25, 9.94], "O68": [7.52, 7.62, 1.45], "O69": [7.94, 5.13, 1.75], "O70": [11.21, 10.17, 6.13], "O71": [0.66, 6.06, 9.71], "O72": [6.82, 1.14, 3.43], "O73": [8.72, 3.01, 3.49], "O74": [9.09, 10.19, 8.16], "O75": [5.35, 1.66, 7.69], "Ta76": [2.46, 8.34, 2.86], "Ta77": [4.45, 6.31, 12.17], "Ta78": [7.82, 4.61, 3.48], "Ta79": [5.12, 9.08, 9.89], "Ta80": [0.24, 5.82, 4.24], "Ta81": [0.33, 6.09, 7.58], "Ta82": [2.77, 3.79, 5.21], "Ta83": [5.98, 8.61, 1.94], "Ta84": [0.95, 6.64, -0.04], "Ta85": [8.39, 6.34, 6.15], "Ta86": [1.78, 3.88, 2.24], "Ta87": [0.42, 0.71, 1.55], "Ta88": [5.6, 1.16, 0.05], "Ta89": [11.29, 4.23, 10.46], "Ta90": [8.83, 1.56, -0.27], "Ta91": [9.37, 9.85, 6.15], "Ta92": [8.78, 6.74, 11.74], "Ta93": [8.68, 1.03, 3.46], "Ta94": [0.26, 1.14, 5.36], "Ta95": [10.26, 9.46, 9.58], "Ta96": [5.11, 2.06, 3.51], "Ta97": [3.45, 2.87, 8.94], "Ta98": [3.45, 6.04, 8.92], "Ta99": [6.5, 5.53, 9.11], "Ta100": [6.09, 9.38, 5.7], "Ta101": [3.84, 0.93, 6.44], "Ta102": [4.97, 6.63, 4.59], "Ta103": [2.15, 10.82, 9.91], "Ta104": [9.28, 3.69, 7.79], "Se105": [7.32, 11.47, 8.37]}}, "gap_in_hse06_ev": 4.84, "gap_in_r2scan_ev": 3.73, "levels": [{"charges": "+1/0", "above_valence_edge_in_hse06_ev": 2.23, "below_conduction_edge_in_hse06_ev": 2.62, "above_valence_edge_in_r2scan_ev": 1.26}, {"charges": "0/−1", "above_valence_edge_in_hse06_ev": 1.27, "below_conduction_edge_in_hse06_ev": 3.57, "above_valence_edge_in_r2scan_ev": 0.62}, {"charges": "+1/−1", "above_valence_edge_in_hse06_ev": 1.75, "below_conduction_edge_in_hse06_ev": 3.1, "above_valence_edge_in_r2scan_ev": 0.94}], "vertical_levels": [{"from_charge": "0", "to_charge": "+1", "above_valence_edge_in_hse06_ev": 0.31, "below_conduction_edge_in_hse06_ev": 4.53}, {"from_charge": "0", "to_charge": "−1", "above_valence_edge_in_hse06_ev": 2.62, "below_conduction_edge_in_hse06_ev": 2.22}, {"from_charge": "−1", "to_charge": "0", "above_valence_edge_in_hse06_ev": 0.23, "below_conduction_edge_in_hse06_ev": 4.62}], "u_by_charge_in_hse06_ev": {"0": -0.96}, "states_in_hse06": [{"charge": "+1", "unpaired_electrons": 0, "lowest_of_the_charges_tried_at_fermi_levels": "below 1.75 eV", "formation_energy_in_r2scan_ev": 8.77, "correction_included_in_hse06_ev": 0.0, "bonds_of_the_added_Se": "O at 1.60, O at 1.65, O at 1.66, O at 1.68 Å", "other_minima": [{"uncorrected_energy_over_this_in_hse06_ev": 0.13, "unpaired_electrons": 0}], "unpaired_electrons_tried_in_either_method": [0], "starts": {"HSE06": 2, "r²SCAN": 12}, "largest_force_ev_per_angstrom": 0.047, "relaxed_positions_of_atoms_that_moved_over_0.15_angstrom": {"O2": [6.82, 10.13, 8.93], "O7": [4.61, 2.63, 10.47], "O25": [11.15, 8.15, 8.31], "O27": [7.35, 10.55, 6.3], "O30": [5.34, 8.24, 11.43], "O32": [4.85, 9.93, 7.27], "O35": [7.96, 8.22, 5.9], "O39": [10.45, 2.46, 6.94], "O41": [7.58, 4.03, 8.81], "O43": [-1.36, 10.58, 10.54], "O49": [8.13, 1.6, 7.68], "O59": [1.27, 2.67, 4.86], "O60": [5.38, 5.48, 10.86], "O67": [7.04, 1.57, 9.95], "O74": [9.21, 9.71, 8.0], "O75": [5.45, 1.82, 7.77], "Ta79": [5.12, 9.23, 9.77], "Ta88": [5.53, 1.2, 0.2], "Ta91": [9.22, 9.85, 6.07], "Se105": [7.11, 11.76, 8.68]}}, {"charge": "0", "unpaired_electrons": 1, "carriers": "on or beside the defect", "formation_energy_in_r2scan_ev": 10.03, "bonds_of_the_added_Se": "O at 1.65, O at 1.71, O at 1.71, O at 2.21 Å", "atoms_with_most_spin": [{"atom": "O2", "spin": 0.28, "from_the_added_atom_angstrom": 2.2, "bonds": "Ta at 1.82, Se at 2.21 Å"}, {"atom": "Se105", "spin": 0.24}, {"atom": "O49", "spin": 0.12, "from_the_added_atom_angstrom": 1.7, "bonds": "Se at 1.65, Ta at 2.08 Å"}, {"atom": "O75", "spin": 0.11, "from_the_added_atom_angstrom": 1.7, "bonds": "Se at 1.71, Ta at 2.26, Ta at 2.56 Å"}], "other_minima": [{"uncorrected_energy_over_this_in_hse06_ev": 0.24, "unpaired_electrons": 1}], "unpaired_electrons_tried_in_either_method": [1], "starts": {"HSE06": 2, "r²SCAN": 13}, "largest_force_ev_per_angstrom": 0.014, "relaxed_positions_of_atoms_that_moved_over_0.15_angstrom": {"O49": [8.06, 2.01, 7.59], "O67": [7.04, 1.4, 9.83], "O74": [9.19, 9.98, 8.08], "O75": [5.42, 1.81, 7.72], "Se105": [7.19, 11.72, 8.47]}}, {"charge": "−1", "unpaired_electrons": 0, "carriers": "on or beside the defect", "lowest_of_the_charges_tried_at_fermi_levels": "above 1.75 eV", "formation_energy_in_r2scan_ev": 10.65, "correction_included_in_hse06_ev": 0.14, "bonds_of_the_added_Se": "O at 1.66, O at 1.74, O at 1.77 Å", "unpaired_electrons_tried_in_either_method": [0, 2], "starts": {"HSE06": 1, "r²SCAN": 17}, "largest_force_ev_per_angstrom": 0.024, "relaxed_positions_of_atoms_that_moved_over_0.15_angstrom": {"O2": [6.7, 9.27, 9.17], "O7": [4.59, 2.62, 10.48], "O25": [11.02, 8.16, 8.29], "O27": [7.41, 10.66, 6.2], "O32": [4.95, 10.05, 7.18], "O43": [-1.35, 10.55, 10.58], "O49": [8.01, 2.11, 7.56], "O67": [7.04, 1.52, 9.85], "O74": [9.19, 9.98, 8.04], "O75": [5.31, 2.03, 7.82], "Se105": [7.12, 11.84, 8.47]}}]}